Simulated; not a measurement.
{"formula": "BaNiO2", "space_group": "Cmcm", "property": "refractive index and optical absorption", "method": {"name": "r²SCAN+U by independent particles, moved to HSE06's gap, without excitons, local fields, phonons or spin–orbit coupling", "program": "dft", "known_error": "In our test on pyrite, in which so large a shift was set by d levels, this method put the edge of absorption over 1 eV too high."}, "notes": ["The onsets share the error of HSE06's gap. In our tests on eight compounds of Cr, Fe, Co or Ni without moments, HSE06's gap was always wider than the measured one, by 0.5 to 2.3 eV, about as much as it lay above plain r²SCAN's.", "The remaining notes are on the crystal's structure and ground state.", "In a compound of low-spin Fe, Co or Ni without moments, the gap in r²SCAN+U can be too wide as well as too narrow."], "caution": "Some of these results are doubtful; see the notes after them.", "structure": {"cell": {"a": 5.73, "b": 9.231, "c": 4.749}, "sites": [["Ba", "4c", 0, 0.3456, 0.25], ["Ni", "4a", 0, 0, 0], ["O", "8g", 0.2196, 0.0804, 0.25]], "relaxed_in": "r²SCAN+U (U = 2.4 eV on Ni)", "starting_structure": "a calculated one from the Materials Project"}, "values": {"refractive_index_at_long_wavelengths": 2.1, "electronic_permittivity": 4.43, "refractive_index_at_589_nm": 2.2, "refractive_index_at_589_nm_by_polarisation": {"along a": 2.15, "along b": 2.09, "along c": 2.34}, "birefringence_at_long_wavelengths": 0.184, "birefringence_at_589_nm": 0.256, "abbe_number": null, "onset_of_direct_absorption_at_1_per_μm_eV": 2.89, "onset_above_band_gap_eV": 0.22, "onset_of_direct_absorption_at_10_per_μm_eV": 3.9, "direct_absorption_at_589_nm_per_μm": 0, "efficiency_of_an_ideal_solar_cell_0.5_μm_thick_by_direct_absorption_percent": 5.3}, "ground_state": {"method": "r²SCAN+U", "program": "dft", "energy_above_hull_meV_per_atom": 22, "magnetic_order": "none"}, "notes_on_the_results": {"notes": ["The shift to HSE06's gap, of 1.01 eV, is probably set by d or f levels. It would then be false for the other transitions, and this spectrum far from the real one.", "Every transition is moved up by 1.01 eV, which makes the least direct gap 2.72 eV, as in HSE06. The band gap in HSE06 is 2.68 eV, and without phonons nothing is absorbed between the two.", "The transition across r²SCAN+U's least direct gap, at Γ, is forbidden or nearly so: its Kane energy 2|p|²/m is under 0.01 eV. The first transition at that point whose mean Kane energy is 1 eV or more lies 2.24 eV higher.", "Some polarisation reaches 1 per μm at 2.87 eV, and at 3.56 eV all of them do, a spread of 0.69 eV. By axis, it is first reached at 3.56 eV along a, 3.25 eV along b and 2.87 eV along c.", "Up to 10 eV, the mean ε₂, smoothed, has 5 peaks, of which the lowest in energy and the most prominent are 4.2 at 4.6 eV, 4.2 at 5.1 eV, 4.6 at 7.0 eV and 3.5 at 9.5 eV.", "The mean index rises by 0.0872 from 656 to 486 nm, for an Abbe number of 13.7, which doesn't count, since the crystal absorbs at or near those wavelengths.", "Sunlight (AM1.5G) offers 4.2 mA/cm² above the band gap of 2.68 eV, of which a film 500 nm thick on a mirror, with no reflection at its front, absorbs 2.5. With only the radiative loss of a perfect absorber with that gap, a film's efficiency would be 5.3%.", "If this gap lies between the filled and the empty d levels of Ni, HSE06 may overstate it, since in pyrite it sets such levels over 1 eV farther apart than GW does (Zhang and Jiang, 2021, Front. Chem. 9, 747972). The onsets would then be too high, and the index too low."]}, "run_times": {"this_property": ["HSE06 single point with band energies (8 atoms, 105 k-points, bands at 4 k-points): 47 s on 16 vCPUs (Intel Xeon).", "r²SCAN+U single point with independent-particle optics, 2 runs (8 atoms, 300 k-points): 31 s (1 k-point for the optics, 33 empty bands) and 8.5 min (47 empty bands) on 4 vCPUs (Intel Xeon).", "Together these used 49 vCPU-minutes."]}}